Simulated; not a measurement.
{"formula": "Cs2Gd7SiCl18", "space_group": "R-3", "property": "Mössbauer parameters", "of": {"nucleus": "155Gd"}, "method": {"name": "r²SCAN+rVV10", "program": "dft", "known_error": "In our tests its isomer shifts missed 17 measured ones by 0.02 mm/s on average, of a range of 0.7."}, "notes": ["The parameters are for atoms at rest. Velocities are for the γ ray of 86.5 keV. The coupling is eQVzz, for the ground level's tabulated quadrupole moment Q of +1270 mb (Stone, IAEA, INDC(NDS)-0833, 2021). A site's number counts its element's sites in the structure's order.", "The isomer shift is against a source in SmPd₃, from the density at the nucleus by a straight line that is fitted to the measured shifts of 17 sites. Thirteen of those sites are in closely related silicides, and none is in an oxide. In our tests on three metals, Vzz was 0.4 to 1.6 times the measured one.", "Spin–orbit coupling is left out, which can move the gradients at and beside Gd. In our tests it moved some heavy elements' by next to nothing, and Bi's in Bi₂Se₃ by over half.", "The gradients are those of the magnetic state, whose order, uneven filling of the orbitals or slight distortion can give a site a gradient or an asymmetry that the structure's symmetry forbids.", "Where the asymmetry is near 1, the signs and Vzz's axis say little.", "A range runs over a site's atoms, which the magnetic state makes differ.", "The remaining notes are on the crystal's structure and ground state.", "r²SCAN+rVV10 can choose the wrong magnetic order, or give one to a crystal that really has none."], "caution": "The crystal's structure or ground state is in some doubt; see the notes after the results.", "structure": {"cell": {"a": 10.009, "c": 28.062}, "sites": [["Cs", "6c", 0, 0, 0.279], ["Gd", "3a", 0, 0, 0], ["Gd", "18f", 0.0695, 0.2582, 0.5568], ["Si", "3b", 0, 0, 0.5], ["Cl", "18f", 0.0379, 0.2323, 0.1714], ["Cl", "18f", 0.0732, 0.2467, 0.9456], ["Cl", "18f", 0.062, 0.2396, 0.3869]], "relaxed_in": "r²SCAN+rVV10", "starting_structure": "a guess, made by putting other elements into another crystal's structure, and relaxing or resizing it with learned potentials"}, "values": {"sites": {"Gd1": {"isomer_shift_mm_per_s": 0.61, "quadrupole_coupling_mm_per_s": 1.01, "Vzz_1e21_V_per_m2": 2.3, "asymmetry": 0.48, "Vzz_axis": "at 77° to its shortest bond (to Cl)"}, "Gd2": {"isomer_shift_mm_per_s": {"from": 0.57, "to": 0.6}, "quadrupole_coupling_mm_per_s": {"from": -2.89, "to": 1.77}, "Vzz_1e21_V_per_m2": {"from": -6.57, "to": 4.03}, "asymmetry": {"from": 0.52, "to": 0.97}}}, "mean_isomer_shift_mm_per_s": 0.58}, "ground_state": {"method": "r²SCAN+rVV10", "program": "dft", "energy_above_hull_meV_per_atom": 12, "magnetic_order": "ferrimagnetic", "kind_of_order_is_decided_in_this_method": false}, "notes_on_the_results": {"notes": ["No hyperfine field is given, since in our tests at Eu and Gd its contact part was 3 to 8 times the whole measured field.", "The remaining notes are on the crystal's structure and ground state.", "The magnetic order is undecided, since the lowest states are too close to rank with confidence.", "In its magnetic order, a distortion strains the crystal by up to 0.3% and shifts atoms by up to 0.05 Å, which is averaged out in the structure that is given.", "In r²SCAN+rVV10, a gap as narrow as this crystal's is often half the real one, or less."]}, "run_times": {"this_property": ["r²SCAN+rVV10 single point with electric field gradients (28 atoms, 128 k-points, spin-polarised): 11 min on 16 vCPUs (Intel Xeon)."]}}